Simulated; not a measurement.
{"fragment": "N(CH3)2", "formula": "C2H6N", "face": "CoSi₂(111)", "about": "Part of a network of reactions for the thermal atomic layer deposition of CoSi2 on itself. The slab was cut from the crystal at rev-vdW-DF2's lattice (a = 5.349 Å), and is 10.7 Å thick, with its lowest 50% of atoms held and Si outermost. In rev-vdW-DF2 it had the lowest surface energy of 18 endings of 9 low-index faces that aren't polar, each in its smallest cell, at chemical potentials midway between those of the film's equilibria with its two neighbouring solids. In rev-vdW-DF2's tests of this slab with Cl, CO and an adatom, a finer k-mesh than the energies' moved an energy of adsorption by up to 0.02 eV (1.6%), a wider cell (where the site was the same) by 0.01 eV (1.2%), and more held layers by 0.09 eV (7.5%), where the percentages are of those energies' mean size.", "method": "Plane-wave PAW DFT. rev-vdW-DF2 made the structures and vibrations, from starts that learned potentials proposed, and r²SCAN+rVV10, optB88-vdW and RPBE are single points on those structures. optB88-vdW is close kin to rev-vdW-DF2, so their agreement shows little, and RPBE has no dispersion, so it binds large fragments too weakly. A star marks what is adsorbed. Each fragment is alone in its cell on a clean face, where a film that grows is crowded and rough. Energies are electronic, with no zero-point energy unless they say so. The slab is Co36Si72, with its lowest 54 atoms held, in a cell of 1.12 nm² by 27.5 Å, with a dipole correction. Its k-mesh is 2×2 shifted for structures and 3×3 shifted for energies, which are extrapolated from a Gaussian smearing of 0.2 eV. Each energy had a search for lower electronic states. rev-vdW-DF2's also tested for a magnet, and the other methods have spin only where it found one. Free molecules and solids were relaxed in rev-vdW-DF2 too, in cells and meshes of their own, and each method has one cutoff for them and the slab. Atoms count as bonded within 1.22 times the sum of their covalent radii plus 0.1 Å, and hollows of different stacking aren't told apart. Wavenumbers are with the slab held still, so by the reduced mass the stretch of a bond to one of its atoms is too low, by up to about half where that atom is much the lighter.", "search": "The learned potential PET-MAD relaxed 112 starts, which were made by docking it at random sites. It then tried 64 changes to the lowest. Another learned potential relaxed 144 more starts. DFT relaxed 3 of the proposed structures.", "known_errors": ["Against 9 binding energies of H, O and small molecules on Ru, Rh and Ir, derived from measurements, the mean absolute error was 0.33 eV (29% of the mean size) in rev-vdW-DF2, 0.49 (43%) in r²SCAN+rVV10, 0.33 (29%) in optB88-vdW and 0.29 (25%) in RPBE. In rev-vdW-DF2, all of them were too strong. RPBE's error is mostly that of NH₃ and two alkanes, which it binds too weakly or not at all. In rev-vdW-DF2, 7 differences between them of over 0.2 eV (0.61 on average) were 25% off, and 100% had the right sign. So rev-vdW-DF2 missed our pass mark (0.2 eV and 25%, with differences under 50% off and 85% right in sign). Trends between faces are barely tested. No measured case had a halogen, a precursor or a large ligand, or was on Mo or a compound.", "A random 75 early fragments were searched again, about three times as hard and from another seed. In rev-vdW-DF2 that found a state over 0.1 eV lower (3% of a mean formation energy) in 6 of them, by at most 0.8 eV. The larger ones among them had had about 50 to 65 starts on PET-MAD, where later ones have 112."], "first_starts_that_became_something_else_on_PET-MAD": {"CH3NCH2* + H*": 10}, "formation_energy_eV": {"reaction": "2 CH4(g) + NH3(g) → N(CH3)2* + 2.5 H2(g)", "rev-vdW-DF2": 0.95, "r²SCAN+rVV10": 1.0, "optB88-vdW": 0.92, "RPBE": 2.14, "range": "1.22 eV, 97% of their mean size (0.08 eV without RPBE)", "signs": "agree"}, "in_rev-vdW-DF2": {"bonded": "N to 1 Co and 1 Si", "bonds_to_the_slab_Å": {"N5–Si(s)": [1.82], "N5–Co(s)": [2.15]}, "own_bonds_Å": {"C1–H2": 1.1, "C1–H3": 1.1, "C1–H4": 1.09, "C1–N5": 1.47, "N5–C6": 1.47, "C6–H7": 1.09, "C6–H8": 1.1, "C6–H9": 1.1}, "bader_charge_e": -0.62, "bader_charges_e": {"C1": 0.3, "H2": 0.01, "H3": 0.01, "H4": 0.03, "N5": -1.33, "C6": 0.3, "H7": 0.03, "H8": 0.01, "H9": 0.01}, "work_function_eV": {"clean": 5.15, "with_it": 4.46}, "d_band_centre_of_the_bonded_atoms_when_clean_eV": -1.26, "largest_move_of_a_slab_atom_Å": 0.26, "wavenumbers_cm-1": "130 139 178 250 253 290 297 410 522 910 1012 1070 1115 1125 1209 1383 1409 1409 1428 1430 1446 2909 2912 2970 2971 3030 3033", "structure_Å": "C1 0.00 0.00 2.29; H2 0.86 0.48 2.77; H3 -0.69 -0.37 3.07; H4 0.36 -0.86 1.71; N5 -0.69 0.98 1.43; C6 -1.20 2.06 2.29; H7 -1.77 2.79 1.71; H8 -1.86 1.64 3.07; H9 -0.35 2.57 2.77; Co(s) 0.27 1.53 -0.42; Si(s) -1.74 0.37 0.08"}, "run_times": ["a search for a fragment's poses with the learned potential PET-MAD (117 atoms): 718 s on 16 vCPUs (AMD EPYC).", "relaxations with a learned potential, and not DFT (117 atoms): 21 s on one shared H100.", "rev-vdW-DF2 relaxation of a slab, 4 runs (108 to 117 atoms): 32 to 208 s each on 16 vCPUs (AMD EPYC).", "rev-vdW-DF2 single point on a slab, with a search for lower electronic states, 3 runs (108 to 117 atoms): 19 to 425 s each on 16 vCPUs (AMD EPYC).", "r²SCAN+rVV10 single point on a slab, with a search for lower electronic states, 2 runs (108 to 117 atoms): 115 to 249 s each on 16 vCPUs (AMD EPYC).", "optB88-vdW single point on a slab, with a search for lower electronic states, 2 runs (108 to 117 atoms): 45 to 80 s each on 16 vCPUs (AMD EPYC).", "RPBE single point on a slab, with a search for lower electronic states, 2 runs (108 to 117 atoms): 34 to 59 s each on 16 vCPUs (AMD EPYC).", "rev-vdW-DF2 force constants of an adsorbate by finite differences in the DFT code, 2 runs (117 atoms): 563 to 639 s each on 16 vCPUs (AMD EPYC)."]}